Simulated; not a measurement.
{"formula": "SrMg2Zn2", "space_group": "I4/mmm", "property": "relaxed structure and formation energy", "method": {"name": "r²SCAN", "program": "dft", "known_error": "On alloys and other crystals with few anions or none in our tests, it missed measured formation enthalpies by 0.05 eV per atom and volumes by 1.5% on average. Its competing phases and elements may have used any of our builds. Put on one zero, their energies agreed within 0.13 meV per atom in nine of ten, but about one magnetic run in fifty ended in another state."}, "notes": ["A learned potential took the relaxation's first steps, and DFT finished it. No distortion of lower symmetry was looked for, except any that an order of spins or orbitals brings, so the crystal may be unstable against one.", "The hull is built from a list of measured and predicted phases of these elements, in the same method. Most of those were relaxed by a learned potential and then loosely by DFT, which in a few left the potential's cell as it was.", "The states at the Fermi level are averaged over about 0.1 eV.", "The formation energy is relative to fcc Sr (ferromagnetic in r²SCAN, unlike the real metal; the moments lower that metal by about 8 meV per Sr atom), hcp Mg and hcp Zn.", "Our list of phases has no other structure of this formula, so none was compared."], "structure": {"cell": {"a": 4.4, "c": 12.375}, "sites": [["Sr", "2a", 0, 0, 0], ["Mg", "4d", 0, 0.5, 0.25], ["Zn", "4e", 0, 0, 0.3969]], "relaxed_in": "r²SCAN", "before_relaxation": {"source": "a calculated one from the Open Quantum Materials Database", "space_group": "I4/mmm", "cell": {"a": 4.448, "c": 12.174}, "sites": [["Sr", "2a", 0, 0, 0], ["Mg", "4d", 0, 0.5, 0.25], ["Zn", "4e", 0, 0, 0.3946]]}}, "values": {"formation_energy_eV_per_atom": -0.178, "energy_above_hull_meV_per_atom": 0, "cohesive_energy_eV_per_atom": 1.81, "band_gap_eV": 0.0, "states_at_fermi_level_per_eV_per_atom": 0.54, "unenhanced_sommerfeld_coefficient_mJ_per_K2_per_mol_of_atoms": 1.28, "density_g_per_cm3": 3.7, "volume_Å3_per_atom": 23.96, "magnetic_order": "none", "dimensions_of_bonding": 3, "is_polar": false, "nearest_neighbours_Å": {"Zn–Zn": 2.55, "Mg–Zn": 2.85, "Sr–Zn": 3.36}, "neighbours": {"Sr": "8 Zn at 3.36 Å and 8 Mg at 3.80 Å", "Mg": "4 Zn at 2.85 Å, 4 Mg at 3.11 Å and 4 Sr at 3.80 Å [distorted cuboctahedron]", "Zn": "1 Zn at 2.55 Å, 4 Mg at 2.85 Å and 4 Sr at 3.36 Å"}, "lowest_mixture_of_other_formulas": [{"formula": "SrMg2Zn", "space_group": "Cmcm", "share_of_atoms": 0.579, "formation_energy_eV_per_atom": -0.156, "structure_is_from": "Alexandria"}, {"formula": "SrMgZn5", "space_group": "Pnma", "share_of_atoms": 0.338, "formation_energy_eV_per_atom": -0.232, "structure_is_by_analogy": true}, {"formula": "SrMg9Zn2", "space_group": "I4_1/amd", "share_of_atoms": 0.083, "formation_energy_eV_per_atom": -0.096, "structure_is_from": "Alexandria"}], "energy_above_that_mixture_meV_per_atom": -2}, "notes_on_the_results": {"notes": ["The relaxed crystal is itself among the listed phases, one from OQMD.", "No lower state came from starting with parallel spins."]}, "run_times": {"relaxation_and_ground_state": ["The learned potential PET-MAD, first guess at the structure, which DFT may not use (5 atoms): 10 s on 4 vCPUs (Intel Xeon).", "r²SCAN single point, 5 runs (5 atoms): from 5 s (256 k-points, light settings) to 9 s (256 k-points, spin-polarised, light settings) on 4 vCPUs (AMD EPYC), summing to 39 s.", "r²SCAN relaxation (5 atoms, 288 k-points, 4 steps): 8 s on 4 vCPUs (AMD EPYC).", "r²SCAN relaxation (5 atoms, 800 k-points, 5 steps): 7 s on 16 vCPUs (AMD EPYC).", "r²SCAN single point with band energies (5 atoms, 400 k-points, bands at 172 k-points): 12 s on 4 vCPUs (AMD EPYC).", "Together these used 6.5 vCPU-minutes."]}}